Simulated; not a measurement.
{"formula": "Sr2TiRuO6", "space_group": "I4/m", "property": "Mössbauer parameters", "of": {"nucleus": "99Ru"}, "method": {"name": "r²SCAN", "program": "dft", "known_error": "In our tests its isomer shifts missed 11 measured ones by 0.06 mm/s on average, of a range of 1.9."}, "notes": ["The parameters are for atoms at rest. Velocities are for the γ ray of 89.4 keV.", "The hyperfine field rests on the calculated magnetic order, leaves out its orbital and dipolar parts, which can be as large, and isn't given as a value. In our tests on two oxides, with parallel spins, it was 0.9 and 2.9 times the measured one.", "The isomer shift is against Ru metal, from the density at the nucleus by a straight line that is fitted to the measured shifts of 11 sites. Four of those are complex ions, which we calculated in salts of our own choice. We haven't compared this nucleus's calculated couplings with measured ones.", "The remaining notes are on the crystal's structure and ground state.", "Without a U, r²SCAN can turn an insulating oxide or halide with moments into a metal.", "r²SCAN can give a metal moments that are too large, or that the real one lacks, and can choose the wrong order."], "caution": "Some of these results are doubtful; see the notes after them.", "structure": {"cell": {"a": 5.53, "c": 7.845}, "sites": [["Sr", "4d", 0, 0.5, 0.25], ["Ti", "2a", 0, 0, 0], ["Ru", "2b", 0, 0, 0.5], ["O", "4e", 0, 0, 0.2487], ["O", "8h", 0.23, 0.2671, 0]], "relaxed_in": "r²SCAN", "starting_structure": "a calculated one from the Open Quantum Materials Database"}, "values": {"sites": {"Ru": {"isomer_shift_mm_per_s": -0.2, "quadrupole_coupling_mm_per_s": null, "contact_hyperfine_field_T": null}}}, "ground_state": {"method": "r²SCAN", "program": "dft", "energy_above_hull_meV_per_atom": 0, "magnetic_order": "ferromagnetic"}, "notes_on_the_results": {"notes": ["At Ru the quadrupole coupling comes out as 0.05 mm/s in size. That isn't given as a value, since a coarser mesh of k-points changes it by 0.05 mm/s.", "At Ru the calculation gives a contact hyperfine field of −32.2 T, counted as positive along the crystal's net spin moment.", "The remaining notes are on the crystal's structure and ground state.", "The crystal's relaxation began in space group P4_2/n with 40 atoms in the primitive cell, and ended within 0.03 Å of the higher symmetry of space group I4/m.", "The Ru ions lie on a symmetry axis and, by a rough count from the net moment, may have their d level partly filled, and no run started from a Jahn–Teller distortion that alternates from ion to ion. So r²SCAN could have missed a gap that needs such a distortion, or an order of the orbitals or charges.", "The ground state leaves out spin–orbit coupling, which is strong on Ru, and can change or remove the moments, and with them the order and any gap."]}, "run_times": {"this_property": ["r²SCAN single point with electric field gradients, 2 runs (40 atoms, spin-polarised): 37 s (108 k-points) and 82 s (200 k-points) on 16 vCPUs (AMD EPYC)."]}}